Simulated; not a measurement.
{"formula": "Pb3IrO7", "space_group": "Cmcm", "property": "magnetic ground state among collinear orders", "method": {"name": "r²SCAN", "program": "dft", "known_error": "On insulators without a U in our tests, it told rightly whether a magnet has a net moment or is an antiferromagnet in 124 of 135, missed measured ordered moments by 0.4 μB on average, and gave an order to 9 of 22 that really have none. Its competing phases and elements may have used any of our builds. Put on one zero, their energies agreed within 0.13 meV per atom in nine of ten, but about one magnetic run in fifty ended in another state."}, "notes": ["The moments are spins alone, and a site's is that within a sphere whose radius is about 0.4 of its atom's shortest bond. That holds only a third to three quarters of a 4d or 5d ion's spin.", "A label such as O3 counts that element's sites, in the structure's order.", "The values with spin–orbit coupling rest on a further run, with no atom moved and the spins started along c. All the others leave it out.", "With spin–orbit coupling a gap in r²SCAN is usually too narrow, so it needn't be nearer the real one than the gap without.", "The magnetic orders were compared without spin–orbit coupling, which is strong on Ir, and can change which is lowest."], "caution": "Some of these results are doubtful; see the notes after them.", "values": {"magnetic_order": "antiferromagnetic", "kind_of_order_is_decided_in_this_method": true, "net_moment_μB_per_formula_unit": 0.0, "site_moments_μB": {"Ir": [0.38, -0.38], "O3": [0.06, -0.06]}, "with_spin_orbit": {"sizes_of_spin_moments_μB": {"Ir": 0.33}}, "without_it_on_the_same_k_points": {"sizes_of_spin_moments_μB": {"Ir": 0.38}}, "list_of_orders": [{"order": "the ground state's order (spins opposed in all of the Ir–Ir pairs at 3.74 Å and half at 6.49 Å)", "energy_meV_per_magnetic_atom": -34}, {"order": "spins opposed in half of the Ir–Ir pairs at 3.74 Å and half at 6.49 Å", "energy_meV_per_magnetic_atom": -33}, {"order": "spins opposed in none of the Ir–Ir pairs at 3.74 Å and half at 6.49 Å", "energy_meV_per_magnetic_atom": -30}, {"order": "spins opposed in all of the Ir–Ir pairs at 3.74 Å and all at 6.49 Å", "energy_meV_per_magnetic_atom": -1.2}, {"order": "parallel spins", "energy_meV_per_magnetic_atom": 0}]}, "structure": {"cell": {"a": 10.5, "b": 7.585, "c": 7.474}, "sites": [["Pb", "4a", 0, 0, 0], ["Pb", "8g", 0.2229, 0.2729, 0.25], ["Ir", "4b", 0, 0.5, 0], ["O", "4c", 0, 0.4146, 0.25], ["O", "8g", 0.1581, 0.0031, 0.25], ["O", "16h", 0.1292, 0.3158, 0.5258]], "relaxed_in": "r²SCAN", "starting_structure": "a calculated one from the Alexandria database"}, "ground_state": {"method": "r²SCAN", "program": "dft", "energy_above_hull_meV_per_atom": 24}, "notes_on_the_results": {"notes": ["By their coarse meshes of k-points, the list's energies can be several meV off.", "The crystal lies 24 meV per atom above another structure of this formula, one built by analogy with a form of Nd₃IrO₇, in space group Cmcm too but with its atoms arranged differently.", "Spins are opposed in all of the Ir–Ir pairs at 3.74 Å. The spins form alternating (112) layers, 3.2 Å apart. The pairs that O bridges at over 140° are Ir–O–Ir at 3.74 Å (142°), all opposed.", "This is the lowest state found from ten collinear starts. The list's distances and energies, per Ir, are from rougher runs with fewer k-points, on the structure relaxed from parallel spins. With the two compared states relaxed and with the full k-points, this state lies 34 meV per Ir below parallel spins. The list leaves out further states, from −0.2 up.", "Without a U, the gap in r²SCAN of a compound with moments on an open d shell can be several times too narrow."]}}